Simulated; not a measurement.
{"formula": "RbMnIO6", "space_group": "P312", "property": "band gap", "method": {"name": "HSE06, without phonons or spin–orbit coupling, but for the values that name the coupling", "program": "dft", "known_error": "In our tests on 44 magnetic insulators of 3d metals, HSE06 missed the measured gap, mostly an edge of absorption, by 0.7 eV on average, and was usually too wide."}, "notes": ["Whether the gap is direct is judged in the zone of the magnetic cell, which is twice as large as the crystal's primitive cell and folds its bands.", "Excitations within a partly filled d shell can absorb light far below this gap.", "That is with the moments along c, and is only an estimate, since a magnet's band edges may be other states in the two methods.", "The remaining notes are on the crystal's structure and ground state.", "r²SCAN can choose the wrong magnetic order, or give one to a crystal that really has none."], "values": {"band_gap_eV": 4.11, "gap_type": "indirect", "least_direct_gap_eV": 4.15, "band_gap_with_spin_orbit_eV": 4.1}, "structure": {"cell": {"a": 5.033, "c": 6.413}, "sites": [["Rb", "1a", 0, 0, 0], ["Mn", "1d", "1/3", "2/3", 0.5], ["I", "1f", "2/3", "1/3", 0.5], ["O", "6l", 0.3813, 0.0019, 0.6654]], "relaxed_in": "r²SCAN", "starting_structure": "a calculated one, made by putting other elements into a structure from the Materials Project or the Crystallography Open Database and relaxing it with the learned potential PET-OMat"}, "ground_state": {"method": "r²SCAN", "program": "dft", "energy_above_hull_meV_per_atom": 0, "band_gap_eV": 2.47, "band_gap_with_spin_orbit_eV": 2.46, "magnetic_order": "antiferromagnetic"}, "notes_on_the_results": {"notes": ["The gap with spin–orbit coupling is HSE06's, less the 0.01 eV that the coupling takes from the gap in r²SCAN on this structure."]}, "run_times": {"this_property": ["HSE06 single point with band energies (18 atoms, 24 k-points, bands at 5 k-points, spin-polarised): 2.2 min on 16 vCPUs (Intel Xeon)."]}}